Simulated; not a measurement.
{"formula": "Li2PO2N", "space_group": "Cmc2_1", "property": "Seebeck coefficient against doping and temperature", "of": {"carriers": "electrons"}, "method": {"name": "Boltzmann equation at a constant relaxation time, on r²SCAN's bands with spin–orbit coupling", "program": "The DFT code and BoltzTraP2 26.3.1", "known_error": "In our only tests with gaps over 1 eV in r²SCAN, on three oxides and TiCoSb, whose gaps reach 2.2 eV, it fell short of all 14 measured coefficients, typically by a third."}, "notes": ["BoltzTraP2 interpolated the bands from 177 k-points that symmetry leaves distinct, and misses further points near the edges by about 1 meV.", "Each mass is that of one parabolic band with as many electrons and the same conductivity or Seebeck coefficient.", "The values without an axis are for grains of all orientations side by side.", "While one sign of carrier conducts, the coefficient depends on how the relaxation time changes with energy, and not on its length. The second set of values has scattering in proportion to the density of states, which in doped crystals missed measurements by more, nearly always falling short, and sometimes had the wrong sign.", "Doping only moves the Fermi level in the static crystal's bands, which is crude at 10²¹ per cm³. Phonon drag and polarons are left out, and whether the crystal can be so doped or so heated isn't calculated.", "The remaining notes are on the crystal's structure and ground state.", "The gap in r²SCAN is typically 20 to 30% too narrow, by our tests."], "caution": "Some of these results are doubtful; see the notes after them.", "values": {"net_doping_per_cm3": [1e+18, 1e+19, 1e+20, 1e+21], "seebeck_coefficient_microvolt_per_K": {"300 K": [-425, -233, -80, null], "600 K": [-516, -320, -141, null], "900 K": [-572, -375, -190, -90]}, "seebeck_coefficient_with_scattering_by_density_of_states_microvolt_per_K": {"300 K": [-375, -188, -52, null], "600 K": [-466, -271, -100, null], "900 K": [-516, -320, -136, 4]}, "seebeck_coefficient_by_axis_microvolt_per_K": {"a": {"300 K": [-426, -233, -80, null], "600 K": [-516, -320, -142, null], "900 K": [-574, -377, -192, -99]}, "b": {"300 K": [-425, -233, -80, null], "600 K": [-516, -320, -141, null], "900 K": [-571, -374, -188, -76]}, "c": {"300 K": [-425, -232, -79, null], "600 K": [-514, -318, -139, null], "900 K": [-570, -373, -188, -95]}}, "conductivity_over_relaxation_time_1e18_per_ohm_m_s": {"300 K": [0.047, 0.47, 4.5, null], "600 K": [0.045, 0.45, 4.4, null], "900 K": [0.044, 0.43, 4.2, 34]}, "conductivity_over_relaxation_time_by_axis_1e18_per_ohm_m_s": {"a": {"300 K": [0.049, 0.49, 4.7, null], "600 K": [0.048, 0.48, 4.6, null], "900 K": [0.046, 0.46, 4.5, 38]}, "b": {"300 K": [0.047, 0.46, 4.5, null], "600 K": [0.045, 0.45, 4.4, null], "900 K": [0.043, 0.43, 4.2, 32]}, "c": {"300 K": [0.045, 0.45, 4.3, null], "600 K": [0.043, 0.43, 4.1, null], "900 K": [0.041, 0.41, 4.0, 31]}}, "fermi_level_above_the_conduction_band_bottom_eV": {"300 K": [-0.06, 0.0, 0.13, null], "600 K": [-0.18, -0.06, 0.11, null], "900 K": [-0.32, -0.14, 0.08, 0.47]}, "conductivity_mass_in_electron_masses": {"300 K": [0.6, 0.6, 0.63, null], "600 K": [0.62, 0.62, 0.64, null], "900 K": [0.65, 0.65, 0.67, 0.83]}, "seebeck_mass_in_electron_masses": {"300 K": [0.59, 0.59, 0.6, null], "600 K": [0.59, 0.59, 0.6, null], "900 K": [0.61, 0.61, 0.63, 1.1]}, "highest_power_factor_over_relaxation_time_1e10_W_per_m_K2_s": {"300 K": 3.2, "600 K": 12, "900 K": 28}, "doping_at_that_power_factor_per_cm3": {"300 K": 4e+19, "600 K": 1e+21, "900 K": 1e+21}, "seebeck_coefficient_at_that_power_factor_microvolt_per_K": {"300 K": -131, "600 K": -59, "900 K": -90}, "with_a_coefficient_of_at_least_100_microvolt_per_K": {"highest_power_factor_over_relaxation_time_1e10_W_per_m_K2_s": {"600 K": 8.7, "900 K": 19}, "doping_at_that_power_factor_per_cm3": {"600 K": 1e+20, "900 K": 5e+20}, "seebeck_coefficient_at_that_power_factor_microvolt_per_K": {"600 K": -136, "900 K": -100}}, "gap_of_these_bands_eV": 6.53}, "structure": {"cell": {"a": 9.012, "b": 5.384, "c": 4.701}, "sites": [["Li", "8b", 0.1663, 0.1585, 0], ["P", "4a", 0, 0.3448, 0.498], ["O", "8b", 0.1397, 0.1931, 0.4158], ["N", "4a", 0, 0.385, 0.8423]], "relaxed_in": "r²SCAN", "starting_structure": "a calculated one from the Materials Project"}, "ground_state": {"method": "r²SCAN", "program": "dft", "energy_above_hull_meV_per_atom": 0, "magnetic_order": "none"}, "notes_on_the_results": {"notes": ["The bands have a gap of 6.53 eV, against a gap of 6.53 eV without spin–orbit coupling.", "Within 0.3 eV of their bottom, the conduction bands have minima at Γ (one valley).", "A null Seebeck coefficient at one doping is where the Fermi level would lie over 0.5 eV beyond the gap, which wasn't calculated.", "The highest power factor is sought among the dopings of 10¹⁷ to 10²¹ per cm³ that give the coefficient the carriers' own sign, and leave the Fermi level within 0.5 eV of the gap. At 600 and 900 K it is still rising at one of those limits. At 600 and 900 K its coefficient is under 100 μV/K in size, so the carriers' own conduction of heat would leave a poor thermoelectric."]}, "run_times": {"this_property": ["r²SCAN+SOC single point with band energies, 3 runs (12 atoms, 96 k-points): from 8 s (bands at 37 k-points) to 16 s (bands at 104 k-points) on 16 vCPUs (AMD EPYC), summing to 34 s.", "BoltzTraP2, band interpolation and Boltzmann transport (12 atoms, 12 bands, 177 irreducible k-points): 8 s on 4 vCPUs (Intel Xeon).", "BoltzTraP2, band interpolation and search for valleys (12 atoms, 12 bands, 177 irreducible k-points): 4 s on 4 vCPUs (Intel Xeon).", "Together these used 9.9 vCPU-minutes."]}}